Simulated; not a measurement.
{"film": "amorphous Nb₂O₅", "gas": "N₂", "method": "Plane-wave PAW DFT in VASP 6.6.1, at Γ, in fixed periodic cells with one neutral molecule or atom of the gas. The learned potential PET-MAD-S 1.6, with D3, proposed the sites and paths, and chose the optimiser's steps. Any structure here was then relaxed on r²SCAN+rVV10's own forces, with a cutoff of 400 eV and VASP's standard PAW datasets for most non-metals. Those settings also gave the vibrations, and leave multiple bonds such as N₂'s about 1% too long. Energies are single points at those structures, with more accurate datasets and a cutoff of 600 eV, in r²SCAN+rVV10, rev-vdW-DF2, PBE0-D3(BJ) and r²SCAN. The last lacks long-range dispersion, and any of them may prefer another site or path than the first's. Spin is assumed to be absent. Energies have no zero-point or thermal term, unless they say so.", "cells": "The film is modelled by 6 periodic cells, with no surface, which were chosen from 8 for a low energy and a wide gap. First the learned potential PET-MAD-S 1.6 quenched them from the melt at a median of about 60 K/ps, with springs to keep hot anions from pairing. r²SCAN, in an earlier build of our DFT code, then aged each by keeping whichever of over 100 local disturbances lowered it, and r²SCAN+rVV10 relaxed it to zero stress. This case tried 5 of them, with their atoms relaxed again in VASP.", "check_against_measurements": "This case has no verdict of its own. r²SCAN+rVV10's medians, with zero-point energy, were compared with measurements by marks that were set beforehand. Plain, melt-quenched amorphous SiO₂ passes, against silica glass. For He, Ne, H₂, O₂, Ar and N₂ the barriers to diffusion are off by 0.11 eV (14%) on average, and the permeabilities, at 200 to 1,000 °C, by a factor of 5. With Kr too, the permeabilities' activation energies are off by 0.16 eV (19%). Ar's barriers are too high, and O₂'s and N₂'s too low. SiO₂ of ordinary density that was built by bond switching is too open: its permeabilities are about 30 times too high, and their activation energies just miss their mark of 25%. A looser set of four barriers to diffusion, whose real films may differ from these cells, is off by 44%, and misses its mark of 35%. He's in amorphous ZrSiO₄ is within 1%, and water's is too low by under 10% in SiO₂ and by about a quarter in porous SiCOH, but H₂'s in hydrogenated carbon is six times too high. Against membranes that probably have pores or defects, with no mark, the activation energies of He and H₂ in SiC:H are six to eight times too high, and in the most methylated SiCOH, He's is about 20% too high and CO₂'s a third of the measured one. So a deposited film may pass a gas far more easily than these cells do.", "known_errors": "These are of the barrier to permeation in r²SCAN+rVV10, with percentages of the values' mean size. A case's cells scatter by 0.42 eV (37%) on average, as a standard deviation, so a median of five is itself rough. In cells of 22 films, nearly all of light elements, eight k-points or single points in a second code (our DFT code) each moved it by under 0.01 eV (under 1%) on average. Relaxing at the final settings moved it by 0.02 eV (1%), mostly through one cell that fell by a fifth. In the learned potential, eight copies of the cell with one molecule lowered it by 0.04 eV (3%) on average, and by up to 0.12 eV, in the 20 that converged. A harder search from another seed gave the same value, to 0.03 eV, in 24 of 28 cells, a lower one in two, a higher one in one, and no path in one. ", "film_alone": {"atoms_in_a_cell": {"Nb": 30, "O": 75}, "density_g_per_cm3": 4.39, "median_gap_at_Γ_eV": {"r²SCAN+rVV10": 3.18, "rev-vdW-DF2": 2.82, "PBE0-D3(BJ)": 4.95, "r²SCAN": 3.19}}, "definitions": "A cell's path is the lowest that was found on which the gas can go on without end, in any one direction, through the periodic film. A window is a narrow place between two voids, and a top is a maximum of the energy along a path. The barrier to permeation is the highest top's energy minus the free gas's, and is negative where the whole path lies below that. The barrier to diffusion is that top's energy minus the cell's lowest site's, for a gas that has come to equilibrium among the sites. The gas has to stay whole, with no new covalent bond, though it may bind to a metal's ion, and H₂O, NH₃, HF and H₂ to any cation. Nothing here includes pinholes, cracks, grain boundaries, pores wider than a cell or transport after a reaction, any of which can carry far more in a real film. The potential searched the windows, dropping any hop in which the gas reacts, and it alone shows that a path joins up. DFT converged those of its tops that could be the highest, and their rivals, and then relaxed to both sides of the highest. A ring is a loop of the film's bonds at that top. The gas is followed in straight lines from the top to the minima on both sides, and may cross the smallest ring well before or after the top, which counts only if that ring is still whole. A larger ring is also named if one was found around the gas at the top. A top's lowest vibration is taken for the one along the path, and is left out. The gas's vibrations are harmonic, with the film held. One whose force constant is negative or under 0.05 eV/Å² is listed as soft, and is raised to that wherever it's used. The film's strain energy is that of its atoms as they stand, with the gas taken away, minus the relaxed film's. Two of the film's atoms count as bonded up to 0.33 Å beyond their covalent radii's sum, but not a metal to a metal, Si or Ge, nor two cations that only share an edge. A bond is listed as broken or made only if their distance also changes by more than 0.5 Å.", "cells_with_a_value": 5, "doubts": ["Some of these results are doubtful; see the notes after them."], "median_barrier_to_permeation_eV": {"r²SCAN+rVV10": 1.96, "rev-vdW-DF2": 2.03, "PBE0-D3(BJ)": 2.02, "r²SCAN": 2.28}, "methods_with_dispersion_agree_on_that": {"on_the_sign": true, "spread_eV": 0.07, "as_a_percent_of_r²SCAN+rVV10's": 4}, "median_barrier_to_diffusion_eV": {"r²SCAN+rVV10": 2.08, "rev-vdW-DF2": 2.09, "PBE0-D3(BJ)": 2.14, "r²SCAN": 2.11}, "r²SCAN+rVV10's_medians_with_the_gas's_zero-point_energy_eV": {"permeation": 2.03, "diffusion": 2.09}, "rough_permeability": {"about": "By transition-state theory at each cell's highest top alone: (kT/h) × (q_top/q_gas) × exp(−E/kT) × L²/(3V) ÷ RT. E is the barrier to permeation with no zero-point energy, L the path's repeat and V the cell's volume. q_top is the partition function of the gas's vibrations there, less the lowest, and q_gas the free ideal gas's in a unit volume, both from the bottoms of their wells. Every method takes r²SCAN+rVV10's vibrations. For a dilute gas, the flux through a film is this times the difference in pressure, divided by the thickness. It leaves out other paths and tops, tunnelling, the film's own motion and any change in the film on heating. It's therefore uncertain by a power of ten at best, and by many where the barrier is high, the film is cold or the cells differ.", "median_log10_of_mol_per_m_s_Pa": {"25 °C": {"r²SCAN+rVV10": -49.8, "rev-vdW-DF2": -50.9, "PBE0-D3(BJ)": -50.7, "r²SCAN": -55.2}, "200 °C": {"r²SCAN+rVV10": -37.1, "rev-vdW-DF2": -37.8, "PBE0-D3(BJ)": -37.7, "r²SCAN": -40.6}, "400 °C": {"r²SCAN+rVV10": -30.7, "rev-vdW-DF2": -31.2, "PBE0-D3(BJ)": -31.1, "r²SCAN": -33.1}}, "r²SCAN+rVV10's_in_each_cell": {"25 °C": [-60.7, -52.5, -46.9, -49.8, -28.4], "200 °C": [-44.1, -38.8, -35.3, -37.1, -23.5], "400 °C": [-35.6, -31.8, -29.3, -30.7, -20.9]}}, "by_cell": {"cell 1": {"search": "The potential tried 71 windows and relaxed 30 hops among 40 sites, in 30,462 force calls. The path repeats after 11.4 Å. DFT was run at 4 of its 9 tops, and at 6 of rival paths.", "highest_top": {"energy_above_the_free_gas_eV": {"r²SCAN+rVV10": 2.6, "rev-vdW-DF2": 2.63, "PBE0-D3(BJ)": 2.9, "r²SCAN": 2.98}, "r²SCAN+rVV10": {"it_is": "a converged saddle", "zero-point_energy_above_the_free_gas's_eV": 0.07, "gas's_wavenumbers_per_cm": [210, 320, 350, 400, 2410], "gas's_bonds_Å": [1.117], "nearest_contacts_Å": "N···O 2.29, N···O 2.32, N···Nb 2.34, N···O 2.35, N···O 2.52, N···O 2.54", "gas's_Bader_charge": -0.09, "from_its_centre_to_the_untouched_film's_nearest_atom_Å": 1.98, "film's_largest_move_Å": "O 0.74", "film's_strain_energy_eV": 1.14, "part_of_that_which_stays_once_the_film_is_relaxed_without_the_gas_eV": 0.11, "film's_bonds_changed": {"made": {"Nb–O": 1}}, "gas's_atoms_from_its_centre_Å": "N 0.39 -0.30 -0.27; N -0.39 0.30 0.27", "film's_atoms_within_4_Å_of_that_centre": "O 1.11 2.08 0.55; O 0.55 -2.16 1.07; O -1.70 -1.33 -1.28; O 0.23 0.55 2.49; Nb -0.07 -2.55 -0.70; O -1.19 1.81 -1.59; O 1.46 1.01 -2.22; Nb 0.78 2.45 -1.31; Nb -2.70 0.16 -1.61; O 0.88 -2.00 -2.35; O -3.10 0.91 0.19; Nb 1.95 1.54 2.20; O 2.49 -0.35 2.18; O -1.92 -1.50 2.29; Nb -0.96 -0.28 3.58; Nb 1.99 -2.18 2.39; Nb 1.46 -0.43 -3.63"}}, "barrier_to_diffusion_eV": {"r²SCAN+rVV10": 2.55, "rev-vdW-DF2": 2.43, "PBE0-D3(BJ)": 2.78, "r²SCAN": 2.58}, "the_step_across_that_top_in_r²SCAN+rVV10": {"gas's_move_Å": 4.5, "film's_largest_move_Å": 1.3, "smallest_ring_found_that_the_gas_passes_through": "Nb₅O₅", "top_above_the_minima_on_its_two_sides,_at_the_relaxations'_settings_eV": [0.76, 1.6]}}, "cell 2": {"search": "The potential tried 71 windows and relaxed 109 hops among 74 sites, in 82,413 force calls. The path repeats after 11.6 Å. DFT was run at 1 of its 13 tops, and at 13 of rival paths.", "highest_top": {"energy_above_the_free_gas_eV": {"r²SCAN+rVV10": 2.14, "rev-vdW-DF2": 2.28, "PBE0-D3(BJ)": 2.27, "r²SCAN": 2.5}, "r²SCAN+rVV10": {"it_is": "a converged saddle", "zero-point_energy_above_the_free_gas's_eV": 0.06, "gas's_wavenumbers_per_cm": [170, 220, 310, 340, 2450], "gas's_bonds_Å": [1.114], "nearest_contacts_Å": "N···O 2.38, N···O 2.41, N···O 2.58, N···O 2.59, N···O 2.64, N···O 2.78", "gas's_Bader_charge": -0.07, "from_its_centre_to_the_untouched_film's_nearest_atom_Å": 2.0, "film's_largest_move_Å": "O 1.25", "film's_strain_energy_eV": 1.54, "part_of_that_which_stays_once_the_film_is_relaxed_without_the_gas_eV": 0.12, "film's_bonds_changed": {"broken": {"Nb–O": 3}, "made": {"Nb–O": 4}}, "gas's_atoms_from_its_centre_Å": "N 0.43 0.09 -0.35; N -0.43 -0.09 0.35", "film's_atoms_within_4_Å_of_that_centre": "O -1.10 0.02 -2.21; O 2.39 -0.26 0.95; O -1.50 2.27 0.40; O -1.26 -2.51 0.02; O 0.27 0.76 2.74; O 0.60 -2.32 -1.72; O 1.17 2.48 1.24; Nb -1.24 -2.04 -2.08; Nb -0.55 2.50 2.03; Nb 2.24 1.11 2.15; Nb -3.11 1.14 0.72; O -3.15 -0.85 1.03; O 2.98 1.30 -1.44; O -2.34 1.40 2.47; Nb -2.15 -2.68 1.55; O -1.40 -1.86 3.01; O 3.35 -1.51 -1.08; O -3.11 -1.54 -1.66; O 0.85 3.18 -1.99; Nb -1.75 1.37 -3.26; O -3.52 1.36 -1.26"}}, "barrier_to_diffusion_eV": {"r²SCAN+rVV10": 2.08, "rev-vdW-DF2": 2.09, "PBE0-D3(BJ)": 2.14, "r²SCAN": 2.11}, "the_step_across_that_top_in_r²SCAN+rVV10": {"gas's_move_Å": 1.9, "film's_largest_move_Å": 1.9, "smallest_ring_found_that_the_gas_passes_through": "Nb₇O₇", "top_above_the_minima_on_its_two_sides,_at_the_relaxations'_settings_eV": [0.18, 1.9]}}, "cell 3": {"search": "The potential tried 72 windows and relaxed 32 hops among 30 sites, in 31,848 force calls. The path repeats after 11.3 Å. DFT was run at 1 of its 3 tops, and at 3 of rival paths.", "highest_top": {"energy_above_the_free_gas_eV": {"r²SCAN+rVV10": 1.8, "rev-vdW-DF2": 1.92, "PBE0-D3(BJ)": 1.84, "r²SCAN": 2.11}, "r²SCAN+rVV10": {"it_is": "a converged saddle", "zero-point_energy_above_the_free_gas's_eV": 0.06, "gas's_wavenumbers_per_cm": [160, 240, 310, 350, 2450], "gas's_bonds_Å": [1.115], "nearest_contacts_Å": "N···O 2.41, N···O 2.45, N···O 2.48, N···O 2.55, N···O 2.61, N···O 2.65", "gas's_Bader_charge": -0.06, "from_its_centre_to_the_untouched_film's_nearest_atom_Å": 1.72, "film's_largest_move_Å": "O 0.80", "film's_strain_energy_eV": 0.95, "film's_bonds_changed": "none", "gas's_atoms_from_its_centre_Å": "N 0.55 -0.08 -0.02; N -0.55 0.08 0.02", "film's_atoms_within_4_Å_of_that_centre": "O 0.97 1.80 -1.46; O -1.54 -2.18 -0.26; O -0.96 -0.90 2.34; O 1.60 -2.19 0.64; O -0.84 -0.75 -2.56; O 1.39 1.03 2.23; O -1.25 2.45 0.86; Nb 0.00 0.89 -2.78; Nb 0.17 0.25 3.35; Nb -0.07 3.28 -0.72; O -1.39 2.31 -2.02; Nb -1.62 -2.56 1.61; Nb -2.13 -2.17 -2.04; O 1.75 0.36 -3.39; O 1.17 3.58 0.81"}}, "barrier_to_diffusion_eV": {"r²SCAN+rVV10": 1.83, "rev-vdW-DF2": 1.82, "PBE0-D3(BJ)": 1.82, "r²SCAN": 1.84}, "the_step_across_that_top_in_r²SCAN+rVV10": {"gas's_move_Å": 4.2, "film's_largest_move_Å": 1.4, "smallest_ring_found_that_the_gas_passes_through": "Nb₆O₆", "top_above_the_minima_on_its_two_sides,_at_the_relaxations'_settings_eV": [1.7, 0.45]}}, "cell 4": {"search": "The potential tried 72 windows and relaxed 36 hops among 32 sites, in 32,362 force calls. The path repeats after 11.9 Å. DFT was run at 2 of its 6 tops, and at 3 of rival paths.", "highest_top": {"energy_above_the_free_gas_eV": {"r²SCAN+rVV10": 1.96, "rev-vdW-DF2": 2.03, "PBE0-D3(BJ)": 2.02, "r²SCAN": 2.28}, "r²SCAN+rVV10": {"it_is": "a converged saddle", "zero-point_energy_above_the_free_gas's_eV": 0.07, "gas's_wavenumbers_per_cm": [220, 260, 310, 330, 2490], "gas's_bonds_Å": [1.111], "nearest_contacts_Å": "N···O 2.31, N···O 2.40, N···O 2.47, N···O 2.48, N···O 2.61, N···O 2.78", "gas's_Bader_charge": -0.05, "from_its_centre_to_the_untouched_film's_nearest_atom_Å": 1.93, "film's_largest_move_Å": "O 0.49", "film's_strain_energy_eV": 0.87, "film's_bonds_changed": {"broken": {"Nb–O": 1}}, "gas's_atoms_from_its_centre_Å": "N -0.14 0.20 0.50; N 0.14 -0.20 -0.50", "film's_atoms_within_4_Å_of_that_centre": "O -2.29 -0.56 0.17; O 0.23 2.10 -1.17; O 0.12 -2.41 0.61; O 1.85 -0.44 1.84; O 0.92 2.40 1.44; O 2.49 -1.78 -0.47; Nb 1.85 -2.19 1.25; O 1.91 -0.05 -2.63; Nb 1.26 1.68 -2.58; Nb -2.84 -1.09 -1.60; Nb 2.04 1.39 2.50; Nb -0.16 3.56 0.18; O -0.50 -1.23 3.34; O -2.66 0.92 -2.24; O -1.69 3.02 1.02; O -2.11 -2.84 -1.01; O -1.52 -1.07 -3.21; O -2.92 0.89 2.31; Nb -1.16 -3.77 0.25"}}, "barrier_to_diffusion_eV": {"r²SCAN+rVV10": 2.2, "rev-vdW-DF2": 2.18, "PBE0-D3(BJ)": 2.22, "r²SCAN": 2.23}, "the_step_across_that_top_in_r²SCAN+rVV10": {"gas's_move_Å": 7.7, "film's_largest_move_Å": 0.5, "smallest_ring_found_that_the_gas_passes_through": "Nb₆O₆", "larger_ring_found_around_the_gas_at_the_top": "Nb₇O₇", "top_above_the_minima_on_its_two_sides,_at_the_relaxations'_settings_eV": [0.51, 2.19]}}, "cell 5": {"search": "The potential tried 71 windows and relaxed 12 hops among 27 sites, in 18,536 force calls. The path repeats after 11.8 Å. DFT was run at 1 of its 4 tops, and at 0 of rival paths.", "highest_top": {"energy_above_the_free_gas_eV": {"r²SCAN+rVV10": 0.73, "rev-vdW-DF2": 0.89, "PBE0-D3(BJ)": 0.82, "r²SCAN": 1.03}, "r²SCAN+rVV10": {"it_is": "a converged saddle", "zero-point_energy_above_the_free_gas's_eV": 0.05, "gas's_wavenumbers_per_cm": [150, 170, 240, 270, 2460], "gas's_bonds_Å": [1.114], "nearest_contacts_Å": "N···O 2.55, N···O 2.60, N···O 2.70, N···O 2.71, N···O 2.78, N···O 2.78", "gas's_Bader_charge": -0.03, "from_its_centre_to_the_untouched_film's_nearest_atom_Å": 2.14, "film's_largest_move_Å": "O 0.76", "film's_strain_energy_eV": 0.28, "film's_bonds_changed": {"made": {"Nb–O": 1}}, "gas's_atoms_from_its_centre_Å": "N 0.26 0.48 -0.14; N -0.26 -0.48 0.14", "film's_atoms_within_4_Å_of_that_centre": "O -2.02 1.57 0.86; O -1.42 1.40 -1.83; O 1.93 -1.83 -0.68; O 2.41 0.34 1.31; O -0.17 -0.94 -2.61; O 0.15 1.40 2.48; Nb 2.39 -1.55 1.10; O -1.80 -0.93 2.46; Nb -1.77 0.77 2.61; Nb 1.62 -1.20 -2.56; Nb -2.17 -0.25 -2.57; O 1.24 -2.37 2.28; O 2.92 0.21 -2.00; Nb -2.78 2.12 -0.73; O -2.25 -2.10 -1.86; Nb 1.87 1.09 3.04; O -3.62 0.45 -1.57"}}, "barrier_to_diffusion_eV": {"r²SCAN+rVV10": 1.16, "rev-vdW-DF2": 1.21, "PBE0-D3(BJ)": 1.19, "r²SCAN": 1.18}, "the_step_across_that_top_in_r²SCAN+rVV10": {"gas's_move_Å": 7.0, "film's_largest_move_Å": 0.6, "smallest_ring_found_that_the_gas_passes_through": "Nb₆O₆", "top_above_the_minima_on_its_two_sides,_at_the_relaxations'_settings_eV": [0.84, 1.17]}}}, "notes_on_the_results": {"doubts": ["The search in cell 2 stopped at its limit, so a lower path is more likely to have been missed there.", "At cell 2's lowest site, the film has settled 0.66 eV below its first form, even with the gas taken out, so that energy counts from the settled film."]}, "run_times": ["r²SCAN+rVV10 relaxation and vibrations of the free gas, in VASP (2 atoms): 443 s on 16 vCPUs (Intel Xeon).", "single points in r²SCAN+rVV10, then rev-vdW-DF2, then r²SCAN, then PBE0-D3(BJ), in VASP, 17 runs (2 to 107 atoms): 156 to 6,343 s each on 16 vCPUs (AMD EPYC, Intel Xeon).", "r²SCAN+rVV10 relaxation of the film alone, in VASP, 11 runs (105 atoms): 845 to 11,671 s each on 16 vCPUs (AMD EPYC, Intel Xeon).", "the search for sites and paths with the learned potential PET-MAD-S 1.6, 5 runs (107 atoms): 2,023 to 9,198 s each on 16 vCPUs (AMD EPYC, Intel Xeon).", "r²SCAN+rVV10 relaxation of the gas at a site, in VASP, 16 runs (107 atoms): 330 to 1,191 s each on 16 vCPUs (AMD EPYC, Intel Xeon).", "r²SCAN+rVV10 search for the saddle at a top, in VASP, 34 runs (107 atoms): 857 to 7,437 s each on 16 vCPUs (AMD EPYC, Intel Xeon).", "r²SCAN+rVV10 relaxations from both sides of the highest top, in VASP, 5 runs (107 atoms): 3,069 to 4,573 s each on 16 vCPUs (AMD EPYC, Intel Xeon).", "single points in r²SCAN+rVV10, in VASP, 10 runs (105 atoms): 535 to 1,383 s each on 16 vCPUs (AMD EPYC, Intel Xeon).", "r²SCAN+rVV10 vibrations of the gas in the held film, in VASP, 10 runs (107 atoms): 1,024 to 2,004 s each on 16 vCPUs (AMD EPYC, Intel Xeon).", "a relaxation of the film alone, in VASP, with no result: 3,350 s on 16 vCPUs (AMD EPYC)."]}